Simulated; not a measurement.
{"formula": "NiPt(CN)6", "space_group": "Fm-3m", "property": "refractive index and optical absorption", "method": {"name": "r²SCAN by independent particles, moved to HSE06's gap, without excitons, local fields, phonons or spin–orbit coupling", "program": "dft", "known_error": "We have no test on magnets, and in our tests on 54 other crystals with direct gaps over 1.2 eV, it missed the refractive index measured below the gap by 3% on average."}, "notes": ["In a magnet one shift for all transitions is crude, and those within an ion's own shell, which colour many such crystals, are missing. If p, d or f levels of Pt form a band edge, spin–orbit coupling mixes them, which can brighten a weak or forbidden transition, though not one that parity forbids.", "HSE06 can open a false gap in a magnetic chalcogenide, pnictide or intermetallic compound of V, Cr, Fe, Co or Ni that is really a metal, or make a real gap far too wide: in one of our tests three times the measured one.", "The onsets share the error of HSE06's gap. In our tests on 44 magnetic insulators of 3d metals, HSE06 missed the measured gap, mostly an edge of absorption, by 0.7 eV on average, and was usually too wide.", "The remaining notes are on the crystal's structure and ground state.", "r²SCAN can choose the wrong magnetic order, or give one to a crystal that really has none."], "caution": "The crystal's structure or ground state is in some doubt; see the notes after the results.", "values": {"refractive_index_at_long_wavelengths": 1.58, "electronic_permittivity": 2.48, "refractive_index_at_589_nm": 1.59, "abbe_number": 49, "onset_of_direct_absorption_at_1_per_μm_eV": 6.13, "onset_above_band_gap_eV": 0.02, "onset_of_direct_absorption_at_10_per_μm_eV": 6.17, "direct_absorption_at_589_nm_per_μm": 0, "efficiency_of_an_ideal_solar_cell_0.5_μm_thick_by_direct_absorption_percent": 0.0}, "structure": {"cell": {"a": 10.404}, "sites": [["Ni", "4a", 0, 0, 0], ["Pt", "4b", 0.5, 0.5, 0.5], ["C", "24e", 0.3068, 0, 0], ["N", "24e", 0.1963, 0, 0]], "relaxed_in": "r²SCAN", "starting_structure": "a calculated one from the Materials Cloud three-dimensional crystals database, as copied in the data set Massive Atomic Diversity"}, "ground_state": {"method": "r²SCAN", "program": "dft", "energy_above_hull_meV_per_atom": 349, "magnetic_order": "antiferromagnetic"}, "notes_on_the_results": {"notes": ["Every transition is moved up by 2.36 eV, which makes the least direct gap 6.13 eV, as in HSE06. The band gap in HSE06 is 6.11 eV, and without phonons nothing is absorbed between the two.", "The transition across r²SCAN's least direct gap is weak: its Kane energy 2|p|²/m is 0.07 eV, as a mean over polarisations. The first transition at that point whose mean Kane energy is 1 eV or more lies 2.59 eV higher. But absorption is strong just above that gap, so the transition across the least direct gap doesn't describe the edge.", "Up to 13 eV, the mean ε₂, smoothed, has 5 peaks, of which the lowest in energy and the most prominent are 0.53 at 6.2 eV, 1.4 at 6.9 eV, 3.0 at 9.0 eV and 6.2 at 10.1 eV.", "The remaining notes are on the crystal's structure and ground state.", "The spins lie 7.4 Å or more apart and hardly couple, so they would be paramagnetic at all but the lowest temperatures.", "Without a U, the gap in r²SCAN of a compound with moments on an open d shell can be several times too narrow."]}, "run_times": {"this_property": ["HSE06 single point with band energies (28 atoms, 16 k-points, bands at 2 k-points, spin-polarised): 2.0 min on 16 vCPUs (Intel Xeon).", "r²SCAN single point with independent-particle optics, 2 runs (28 atoms, 64 k-points, spin-polarised): 40 s (1 k-point for the optics, 77 empty bands) and 22 min (128 empty bands) on 4 vCPUs.", "Together these used 2.0 vCPU-hours."]}}